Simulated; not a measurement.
{"formula": "BiB3O6", "space_group": "C2", "property": "relaxed structure and ground state", "method": {"name": "r²SCAN+rVV10", "program": "dft", "spin_orbit_shift_from": {"band gap": "r²SCAN+rVV10+SOC", "formation energy": "r²SCAN+rVV10+SOC"}, "in_general": "The crystal is relaxed with density functional theory in a plane-wave PAW code, using r²SCAN+rVV10, with spin. That is r²SCAN, a meta-GGA functional, with the nonlocal rVV10 term for dispersion forces. DFT starts from a learned potential's guess (PET-MAD or PET-OMat) where that lies near the starting structure, and from the starting structure too where the guess goes far. A few collinear magnetic orders are tried wherever a moment survives, and the relaxation keeps the starting symmetry unless such an order lowers it. All this is at 0 K, for perfectly ordered crystals, without zero-point energy, spin–orbit coupling or a Hubbard U."}, "structure": {"cell": {"a": 7.24, "b": 4.765, "c": 6.475, "beta": 104.7}, "sites": [["Bi", "2a", 0, 0, 0], ["B", "2b", 0, 0.6758, 0.5], ["B", "4c", 0.2479, 0.5308, 0.3049], ["O", "4c", 0.0915, 0.8627, 0.6829], ["O", "4c", 0.1421, 0.4983, 0.4464], ["O", "4c", 0.2067, 0.6884, 0.1229]], "relaxed_in": "r²SCAN+rVV10", "starting_structure": "a measured one from the Crystallography Open Database", "before_relaxation": {"space_group": "C2", "cell": {"a": 7.116, "b": 4.993, "c": 6.508, "beta": 105.62}, "sites": [["Bi", "2a", 0, 0, 0], ["B", "2b", 0, 0.709, 0.5], ["B", "4c", 0.248, 0.556, 0.306], ["O", "4c", 0.092, 0.885, 0.684], ["O", "4c", 0.146, 0.541, 0.451], ["O", "4c", 0.208, 0.706, 0.124]]}}, "values": {"volume_Å3_per_atom": 10.8, "density_g_per_cm3": 5.19, "formation_energy_eV_per_atom": -2.333, "cohesive_energy_eV_per_atom": 6.19, "band_gap_eV": 4.28, "least_direct_gap_eV": 4.75, "formation_energy_with_spin_orbit_eV_per_atom": -2.285, "band_gap_with_spin_orbit_eV": 3.89, "magnetic_order": "none"}, "measured": ["Measured at an unlisted temperature: a = 7.116 Å, b = 4.993 Å, c = 6.508 Å and β = 105.62° (Acta Crystallographica C 40, 343, 1984; COD 2018871). The relaxed volume is 3.0% smaller. In the measured cell, the relaxed fractional coordinates put every atom within 0.13 Å of its measured place."], "notes_on_the_results": {"notes": ["Relaxed BiB₃O₆: space group C2, 10 atoms in the primitive cell, 10.80 Å³ per atom, 5.19 g/cm³", "Neighbours: Bi has 6 O (2 at 2.11, 2 at 2.40 and 2 at 2.61 Å, the nearest two 91° apart). B1 has 4 O (2 at 1.44 and 2 at 1.50 Å). B2 has 3 O (1 at 1.34, 1 at 1.37 and 1 at 1.40 Å). O1 has 2 B at 1.40 and 1.50 Å (126° apart) and 1 Bi at 2.40 Å. O2 has 2 B at 1.34 and 1.44 Å (131° apart). O3 has 1 B at 1.37 Å and 2 Bi at 2.11 and 2.61 Å.", "Formation energy: −2.333 eV per atom, from rhombohedral Bi (space group R-3m), α-rhombohedral B (space group R-3m) and O₂ molecules.", "Magnetism: no moments survive from a start with parallel spins.", "Band gap (r²SCAN+rVV10): 4.28 eV, indirect, from the zone-boundary point k = (1, 0, −0.5) to the zone-boundary point k = (0, 0, 0.5). The least direct gap is 4.75 eV, at the zone-boundary point k = (0, 0, 0.5). Here k is in the reciprocal axes of the conventional cell.", "Band gap in r²SCAN+rVV10, with spin–orbit coupling: 3.89 eV, against 4.28 eV without it. With it the least direct gap is 4.28 eV.", "In r²SCAN+rVV10 the coupling raises the formation energy by 0.048 eV per atom, to −2.285."]}, "run_times": {"this_calculation": ["r²SCAN+rVV10 single point, 2 runs (10 atoms): 8 s (48 k-points) and 41 s (96 k-points, spin-polarised) on 4 vCPUs (Intel Xeon).", "r²SCAN+rVV10 single point (10 atoms, 405 k-points): 5 s on 16 vCPUs (AMD EPYC).", "r²SCAN+rVV10 relaxation (10 atoms, 96 k-points, 11 steps): 30 s on 16 vCPUs (AMD EPYC).", "r²SCAN+rVV10 single point with band energies (10 atoms, 96 k-points, bands at 162 k-points): 9 s on 16 vCPUs (AMD EPYC).", "r²SCAN+rVV10 single point with band energies, 2 runs (10 atoms, 96 k-points, bands at 33 k-points): 8 to 13 s each on 4 vCPUs.", "r²SCAN+rVV10+SOC single point with band energies (10 atoms, 48 k-points, bands at 11 k-points): 61 s on 4 vCPUs (Intel Xeon Platinum 8259CL).", "r²SCAN+rVV10+SOC single point with band energies (10 atoms, 48 k-points, with a search for the band edges over many further k-points): 53 s on 16 vCPUs (AMD EPYC).", "Together these used 35 vCPU-minutes."]}}